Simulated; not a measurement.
{"formula": "SrGa2GeO6", "space_group": "C2/c", "property": "phonon spectrum", "method": {"name": "harmonic phonons by finite displacements in r²SCAN", "program": "Our DFT code for the forces and phonopy 4.13 for the dynamical matrices, with our own scripts for the force constants, their interpolation and the sums", "known_error": "In our tests of r²SCAN, 11 of 136 crystals with a measured structure had an imaginary mode, and in 7 crystals whose lowest mode was at 20i to 73i cm⁻¹, VASP's lay within 9 cm⁻¹ of it. Those tests had phonopy's usual interpolation, and not this one, which hasn't been tested against measurement. It's least sure for the softest sound waves, which it can make too stiff or too soft, above all in layers, chains or molecules."}, "notes": ["The force constants are from frozen waves at 6 distinct wavevectors, on a superlattice that is at least 12 Å across.", "The LO–TO splitting is from Born charges and ε∞ found by perturbation theory in our DFT code with r²SCAN.", "The optical frequencies at Γ are without the shift of the longitudinal modes.", "The zone's boundary is listed only where a wave doubles the cell.", "A negative frequency is an imaginary one.", "Wavevectors q are in the reciprocal axes of the conventional cell.", "The remaining notes are on the crystal's structure and ground state.", "The gap in r²SCAN is typically 20 to 30% too narrow, by our tests."], "caution": "Some of these results are doubtful; see the notes after them.", "values": {"has_imaginary_modes": true, "most_imaginary_frequency_cm-1": -36, "most_imaginary_at": "Γ", "highest_frequency_cm-1": 930, "optical_frequencies_at_gamma_cm-1": [-36, 69, 73, 75, 90, 98, 110, 117, 121, 133, 146, 160, 171, 174, 190, 196, 199, 212, 213, 225, 233, 234, 237, 247, 268, 278, 278, 285, 310, 319, 344, 354, 359, 380, 399, 422, 433, 433, 436, 448, 468, 473, 482, 526, 544, 674, 680, 709, 711, 779, 788, 793, 826, 890, 896, 900, 902], "highest_longitudinal_frequency_at_gamma_cm-1": 930, "frequencies_at_zone_boundary_cm-1": {"q = (1, 0, 0)": [-6, 37, 58, 65, 68, 81, 93, 100, 103, 114, 116, 130, 135, 140, 154, 158, 159, 165, 188, 200, 217, 223, 236, 239, 240, 249, 263, 277, 278, 280, 296, 298, 326, 334, 344, 358, 380, 408, 428, 436, 437, 437, 455, 474, 492, 497, 525, 530, 687, 711, 712, 723, 782, 783, 806, 830, 894, 896, 904, 921], "q = (1, 0, 1/2)": [30, 30, 66, 66, 86, 86, 97, 97, 126, 126, 140, 140, 148, 148, 172, 172, 180, 180, 197, 197, 217, 217, 228, 228, 234, 234, 249, 249, 256, 256, 302, 302, 336, 336, 351, 351, 405, 405, 419, 419, 440, 440, 449, 449, 481, 481, 555, 555, 697, 697, 703, 703, 788, 788, 832, 832, 893, 893, 904, 904], "q = (1/2, 1/2, 0)": [45, 50, 60, 62, 74, 76, 79, 80, 93, 103, 114, 119, 142, 143, 161, 166, 168, 170, 204, 205, 209, 213, 222, 234, 241, 247, 256, 268, 273, 286, 301, 309, 317, 345, 346, 365, 389, 405, 424, 432, 434, 442, 460, 464, 484, 494, 529, 538, 690, 693, 710, 712, 784, 790, 812, 837, 891, 894, 904, 919], "q = (1/2, 1/2, 1/2)": [46, 48, 61, 63, 71, 91, 105, 110, 122, 126, 134, 145, 150, 151, 164, 167, 178, 178, 189, 195, 204, 205, 219, 229, 240, 240, 251, 257, 275, 278, 287, 312, 324, 336, 346, 348, 402, 407, 419, 420, 435, 441, 451, 459, 478, 493, 544, 554, 693, 696, 702, 739, 779, 788, 804, 830, 896, 898, 901, 917], "q = (0, 0, 1/2)": [52, 52, 74, 74, 83, 83, 98, 98, 115, 115, 144, 144, 159, 159, 167, 167, 180, 180, 189, 189, 194, 194, 218, 218, 232, 232, 268, 268, 273, 273, 305, 305, 327, 327, 346, 346, 405, 405, 415, 415, 440, 440, 467, 467, 485, 485, 543, 543, 697, 697, 721, 721, 790, 790, 808, 808, 899, 899, 913, 913]}, "dispersion_cm-1": {"(ζ, 0, 0)": {"ζ = 0": [-36, 0, 0, 0, 73, 75, 87, 90, 98, 110, 117, 121, 133, 148, 160, 171, 174, 190, 196, 199, 213, 222, 225, 233, 234, 247, 249, 278, 278, 285, 290, 310, 319, 350, 354, 359, 391, 399, 422, 433, 436, 448, 461, 468, 482, 494, 526, 544, 674, 680, 709, 712, 779, 793, 826, 848, 890, 900, 902, 915], "ζ = 1/2*": [43, 44, 51, 66, 72, 73, 79, 93, 99, 106, 110, 122, 129, 146, 151, 167, 173, 181, 196, 203, 207, 216, 225, 240, 246, 247, 255, 273, 275, 283, 293, 308, 321, 343, 349, 360, 389, 403, 424, 434, 435, 450, 454, 468, 488, 492, 529, 537, 679, 697, 710, 712, 783, 791, 815, 840, 891, 900, 901, 918], "ζ = 1": [-6, 37, 58, 65, 68, 81, 93, 100, 103, 114, 116, 130, 135, 140, 154, 158, 159, 165, 188, 200, 217, 223, 236, 239, 240, 249, 263, 277, 278, 280, 296, 298, 326, 334, 344, 358, 380, 408, 428, 436, 437, 437, 455, 474, 492, 497, 525, 530, 687, 711, 712, 723, 782, 783, 806, 830, 894, 896, 904, 921]}, "(0, ζ, 0)": {"ζ = 0": [-36, 0, 0, 0, 69, 73, 75, 90, 98, 110, 121, 128, 133, 146, 160, 171, 175, 196, 196, 199, 212, 213, 232, 233, 237, 246, 247, 268, 278, 278, 305, 310, 319, 344, 359, 379, 382, 399, 423, 433, 433, 436, 449, 468, 473, 501, 526, 544, 680, 709, 711, 730, 779, 788, 793, 836, 890, 896, 900, 923], "ζ = 1/2*": [14, 35, 48, 68, 73, 80, 84, 86, 93, 102, 108, 124, 138, 146, 153, 162, 179, 180, 193, 197, 218, 223, 229, 236, 239, 243, 257, 270, 278, 280, 304, 304, 318, 337, 352, 368, 382, 405, 427, 431, 435, 439, 462, 465, 479, 496, 530, 537, 683, 710, 711, 726, 781, 785, 800, 833, 892, 898, 899, 922], "ζ = 1": [-6, 37, 58, 65, 68, 81, 93, 100, 103, 114, 116, 130, 135, 140, 154, 158, 159, 165, 188, 200, 217, 223, 236, 239, 240, 249, 263, 277, 278, 280, 296, 298, 326, 334, 344, 358, 380, 408, 428, 436, 437, 437, 455, 474, 492, 497, 525, 530, 687, 711, 712, 723, 782, 783, 806, 830, 894, 896, 904, 921]}, "(0, 0, ζ)": {"ζ = 0": [-36, 0, 0, 0, 73, 75, 78, 90, 98, 110, 117, 121, 133, 146, 160, 171, 174, 190, 196, 199, 213, 225, 225, 233, 234, 239, 247, 278, 278, 284, 285, 310, 319, 351, 354, 359, 381, 399, 422, 433, 434, 436, 448, 468, 482, 523, 526, 544, 674, 680, 709, 760, 779, 793, 799, 826, 890, 900, 902, 930], "ζ = 1/4*": [36, 43, 45, 74, 74, 76, 85, 106, 109, 118, 121, 125, 138, 152, 157, 171, 175, 180, 184, 202, 205, 219, 220, 223, 229, 243, 262, 263, 282, 287, 289, 307, 323, 341, 346, 355, 387, 407, 416, 428, 430, 450, 452, 462, 482, 507, 537, 544, 681, 693, 708, 749, 783, 792, 799, 823, 893, 901, 904, 925], "ζ = 1/2": [52, 52, 74, 74, 83, 83, 98, 98, 115, 115, 144, 144, 159, 159, 167, 167, 180, 180, 189, 189, 194, 194, 218, 218, 232, 232, 268, 268, 273, 273, 305, 305, 327, 327, 346, 346, 405, 405, 415, 415, 440, 440, 467, 467, 485, 485, 543, 543, 697, 697, 721, 721, 790, 790, 808, 808, 899, 899, 913, 913]}}, "density_of_states": {"bin_width_cm-1": 50, "percent_of_modes": [3, 9, 10, 10, 11, 8, 7, 3, 9, 6, 3, 1, 0, 3, 4, 4, 3, 3, 3], "percent_imaginary": 0.1}, "mean_frequency_cm-1": null, "zero_point_energy_meV_per_atom": null, "vibrational_entropy_J_per_K_mol_atoms": null, "isochoric_heat_capacity_J_per_K_mol_atoms": null}, "structure": {"cell": {"a": 11.063, "b": 9.209, "c": 6.373, "beta": 119.35}, "sites": [["Sr", "4e", 0, 0.1897, 0.25], ["Ga", "8f", 0.2007, 0.4432, 0.1574], ["Ge", "4e", 0, 0.8164, 0.25], ["O", "8f", 0.1065, 0.0767, 0.6799], ["O", "8f", 0.1064, 0.2736, 0.0155], ["O", "8f", 0.1655, 0.4298, 0.4138]], "relaxed_in": "r²SCAN", "starting_structure": "a calculated one from the Alexandria database"}, "ground_state": {"method": "r²SCAN", "program": "our DFT code", "energy_above_hull_meV_per_atom": 84, "magnetic_order": "none"}, "notes_on_the_results": {"notes": ["For the interpolation, each force constant, apart from the dipoles' part, which is summed by Ewald's method, is shared among its pair's periodic images, with weights that fall as the seventh power of their distance, and the shares are then adjusted to meet Born and Huang's conditions of rotational invariance and zero stress. That leaves the modes at the superlattice's own wavevectors as they were calculated.", "There are imaginary modes at 2 of the 6 wavevectors that were calculated. The lowest calculated mode is 36i cm⁻¹ at Γ. It has 53% of its kinetic energy on Sr and 34% on O. Sr moves furthest. So the crystal would distort at 0 K, unless zero-point motion prevents it. Heat can make such a structure stable, which harmonic phonons can't show.", "The sums over the modes don't count as values, since they need every mode to be real. With every imaginary mode taken as a real one of the same size, the sums over the zone give a mean frequency of 365 cm⁻¹, a zero-point energy of 68.0 meV per atom, and at 298 K an entropy of 21.8 and a heat capacity of 18.8 J/(K·mol of atoms). The lowest gap in the spectrum runs from 556 to 674 cm⁻¹.", "The dispersion's lines are in the reciprocal axes of the conventional cell, and run from Γ up to the wave that doubles the primitive cell. A point with * is interpolated, which is least sure for the lowest branches, and can make a real mode imaginary, or an imaginary one real. At ζ = 0 the longitudinal modes have their shift for that direction."]}, "run_times": {"this_property": ["Our DFT code, r²SCAN single point, 142 runs: from 9 s (20 atoms, 64 k-points) to 38 s (40 atoms, 32 k-points) on 16 vCPUs, summing to 48 min.", "Our DFT code, r²SCAN DFPT permittivity and Born charges with their ground state (20 atoms, 32 k-points, further k-points of its own for the field's response): 22 s on 16 vCPUs (AMD EPYC).", "phonopy, phonon spectrum and thermal properties from given force constants (20 atoms): 6 s on 4 vCPUs (AMD EPYC).", "phonopy, phonon spectrum and thermal properties from given force constants (20 atoms): 57 s on 1 vCPU (Intel Xeon).", "phonopy, phonon density of states from given force constants (20 atoms): 16 s on 1 vCPU (Intel Xeon).", "phonopy, phonon dispersion from given force constants (20 atoms): 1 s on 1 vCPU (Intel Xeon).", "Together these used 13 vCPU-hours."]}}